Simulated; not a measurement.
{"formula": "Gd2PdPt3Sn2", "space_group": "P3m1", "property": "relaxed structure and formation energy", "method": {"name": "r²SCAN", "program": "our DFT code", "known_error": "On alloys and other crystals with few anions or none in our tests, it missed measured formation enthalpies by 0.05 eV per atom and volumes by 1.5% on average. Its competing phases and elements may have used any of our builds. Put on one zero, their energies agreed within 0.13 meV per atom in nine of ten, but about one magnetic run in fifty ended in another state."}, "notes": ["A learned potential took the relaxation's first steps, and DFT finished it. No distortion of lower symmetry was looked for, except any that an order of spins or orbitals brings, so the crystal may be unstable against one.", "The values with spin–orbit coupling rest on a further run, with no atom moved and the spins started along c. All the others leave it out. In our tests on six compounds, our DFT code and VASP differed by 0.01 eV per atom on average in the coupling's effect on the formation energy.", "The hull is built from a list of measured and predicted phases of these elements, in the same method. Most of those were relaxed by a learned potential and then loosely by DFT, which in a few left the potential's cell as it was.", "In our tests the cohesive energies of 22 transition metals missed by 0.4 eV per atom on average, and a compound carries its elements' errors in proportion.", "The states at the Fermi level are averaged over about 0.1 eV.", "A label such as Gd1 counts that element's sites, in the structure's order.", "Our list of phases has no other structure of this formula, so none was compared.", "r²SCAN puts grey tin, the reference for Sn, about 0.1 eV per atom too far below white tin, the metal (against the real difference in Mehl et al., arXiv:2010.07168). So a metal's formation energy can be about 0.1 eV too high for each Sn atom, as our fit to measured intermetallics also finds, with a wide scatter. That changes its energy above the hull only where elemental Sn is a competing phase.", "r²SCAN can choose the wrong magnetic order in a metal."], "caution": "Some of these results are doubtful; see the notes after them.", "values": {"formation_energy_eV_per_atom": -1.0, "energy_above_hull_meV_per_atom": 0, "cohesive_energy_eV_per_atom": 5.46, "band_gap_eV": 0.0, "states_at_fermi_level_per_eV_per_atom": 0.46, "unenhanced_sommerfeld_coefficient_mJ_per_K2_per_mol_of_atoms": 1.07, "density_g_per_cm3": 12.6, "volume_Å3_per_atom": 20.49, "magnetic_order": "ferromagnetic", "kind_of_order_is_decided_in_this_method": false, "net_moment_μB_per_formula_unit": 14.41, "formation_energy_with_spin_orbit_eV_per_atom": -0.978, "band_gap_with_spin_orbit_eV": 0.0, "states_at_fermi_level_with_spin_orbit_per_eV_per_atom": 0.46, "dimensions_of_bonding": 3, "is_polar": true, "nearest_neighbours_Å": {"Pt–Sn": 2.73, "Pd–Sn": 2.75, "Gd–Pt": 3.0}, "neighbours": {"Gd1": "7 Pt (3 at 3.01, 3 at 3.04 and 1 at 3.09 Å), 1 Pd at 3.07 Å and 6 Sn (3 at 3.46 and 3 at 3.48 Å)", "Gd2": "5 Pt (3 at 3.00 and 2 at 3.06 Å), 3 Pd at 3.04 Å and 6 Sn (3 at 3.46 and 3 at 3.52 Å)", "Pd": "3 Sn at 2.75 Å, 4 Pt (1 at 2.97 and 3 at 3.04 Å) and 4 Gd (3 at 3.04 and 1 at 3.07 Å)", "Pt1": "3 Sn at 2.75 Å, 1 Pd at 2.97 Å, 4 Gd (3 at 3.00 and 1 at 3.09 Å) and 3 Pt at 3.09 Å", "Pt2": "3 Sn at 2.75 Å, 4 Pt (1 at 3.00 and 3 at 3.09 Å) and 4 Gd (3 at 3.01 and 1 at 3.06 Å)", "Pt3": "3 Sn at 2.73 Å, 1 Pt at 3.00 Å, 4 Gd (3 at 3.04 and 1 at 3.06 Å) and 3 Pd at 3.04 Å", "Sn1": "6 Pt at 2.75 Å and 6 Gd (3 at 3.46 and 3 at 3.48 Å)", "Sn2": "3 Pt at 2.73 Å, 3 Pd at 2.75 Å and 6 Gd (3 at 3.46 and 3 at 3.52 Å)"}, "lowest_mixture_of_other_formulas": [{"formula": "GdPtSn", "space_group": "P-62m", "share_of_atoms": 0.375, "formation_energy_eV_per_atom": -1.136, "structure_is_from": "the Materials Project"}, {"formula": "GdPt2Sn", "space_group": "P6_3/mmc", "share_of_atoms": 0.25, "formation_energy_eV_per_atom": -1.031, "structure_is_from": "the Materials Project"}, {"formula": "GdPt2", "space_group": "Cmcm", "share_of_atoms": 0.188, "formation_energy_eV_per_atom": -1.161, "structure_is_from": "our own calculations"}, {"formula": "Pd2Sn", "space_group": "Pnma", "share_of_atoms": 0.188, "formation_energy_eV_per_atom": -0.528, "structure_is_from": "the Materials Project"}], "energy_above_that_mixture_meV_per_atom": 0}, "structure": {"cell": {"a": 4.554, "c": 9.127}, "sites": [["Gd", "1a", 0, 0, 0], ["Gd", "1b", "1/3", "2/3", 0.497], ["Pd", "1a", 0, 0, 0.6641], ["Pt", "1a", 0, 0, 0.3386], ["Pt", "1b", "1/3", "2/3", 0.1614], ["Pt", "1b", "1/3", "2/3", 0.8323], ["Sn", "1c", "2/3", "1/3", 0.2501], ["Sn", "1c", "2/3", "1/3", 0.7533]], "relaxed_in": "r²SCAN", "before_relaxation": {"source": "a calculated one from the Open Quantum Materials Database", "space_group": "P3m1", "cell": {"a": 4.588, "c": 9.122}, "sites": [["Gd", "1a", 0, 0, 0], ["Gd", "1b", "1/3", "2/3", 0.4965], ["Pd", "1a", 0, 0, 0.6621], ["Pt", "1a", 0, 0, 0.3406], ["Pt", "1b", "1/3", "2/3", 0.1595], ["Pt", "1b", "1/3", "2/3", 0.8348], ["Sn", "1c", "2/3", "1/3", 0.2502], ["Sn", "1c", "2/3", "1/3", 0.7523]]}}, "notes_on_the_results": {"notes": ["The formation energy is relative to ferromagnetic hcp Gd, fcc Pd (ferromagnetic in r²SCAN, unlike the real metal; the moments lower that metal by about 10 meV per Pd atom), fcc Pt and grey Sn.", "The magnetic order is undecided, since the lowest states are too close to rank with confidence."]}, "run_times": {"relaxation_and_ground_state": ["The learned potential PET-OMat, first guess at the structure, which DFT may not use (8 atoms): 11 s on 4 vCPUs (AMD EPYC).", "Our DFT code, r²SCAN single point, 5 runs (8 atoms, spin-polarised): from 7 s (75 k-points) to 18 s (450 k-points, light settings) on 4 vCPUs (AMD EPYC), summing to 73 s.", "Our DFT code, r²SCAN single point, 11 runs (spin-polarised): from 10 s (8 atoms, 576 k-points) to 2.1 min (32 atoms, 144 k-points, light settings) on 16 vCPUs, summing to 9.8 min.", "Our DFT code, r²SCAN relaxation (8 atoms, 243 k-points, spin-polarised, 5 steps): 21 s on 16 vCPUs (Intel Xeon).", "Our DFT code, r²SCAN single point with band energies (8 atoms, 576 k-points, bands at 208 k-points, spin-polarised): 23 s on 16 vCPUs (AMD EPYC).", "Our DFT code, r²SCAN single point with density of states (8 atoms, 196 k-points, 1,568-point k-mesh for the density of states, spin-polarised): 19 s on 16 vCPUs (AMD EPYC).", "Our DFT code, r²SCAN+SOC single point with density of states (8 atoms, 196 k-points, 1,568-point k-mesh for the density of states): 32 s on 16 vCPUs (AMD EPYC).", "Together these used 3.1 vCPU-hours."]}}